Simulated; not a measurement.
{"formula": "HfAgAu6", "space_group": "C2/m", "property": "Mössbauer parameters", "of": {"nucleus": "197Au"}, "method": {"name": "r²SCAN", "program": "dft", "known_error": "Those of linear gold(I) were 11 to 38% too small, and those of square-planar gold(III) up to 1.9 mm/s off, most of all where the measured one is near zero."}, "notes": ["Spin–orbit coupling is left out, which can move the gradients at and beside Hf and Au. In our tests it moved some heavy elements' by next to nothing, and Bi's in Bi₂Se₃ by over half.", "Where the asymmetry is near 1, the signs and Vzz's axis say little."], "structure": {"cell": {"a": 9.197, "b": 4.143, "c": 8.408, "beta": 117.57}, "sites": [["Hf", "2a", 0, 0, 0], ["Ag", "2c", 0, 0, 0.5], ["Au", "4i", 0.2479, 0, 0.3726], ["Au", "4i", 0.25, 0, 0.8768], ["Au", "4i", 0.4966, 0, 0.7521]], "relaxed_in": "r²SCAN", "starting_structure": "a calculated one from the Alexandria database"}, "values": {"sites": {"Au1": {"isomer_shift_mm_per_s": null, "quadrupole_splitting_mm_per_s": 0.59, "Vzz_1e21_V_per_m2": 5.54, "asymmetry": 0.11, "Vzz_axis": "at 71° to its shortest bond (to Au)"}, "Au2": {"isomer_shift_mm_per_s": null, "quadrupole_splitting_mm_per_s": -0.59, "Vzz_1e21_V_per_m2": -5.01, "asymmetry": 0.83, "Vzz_axis": "along its bonds to Ag and Au"}, "Au3": {"isomer_shift_mm_per_s": null, "quadrupole_splitting_mm_per_s": -0.6, "Vzz_1e21_V_per_m2": -4.97, "asymmetry": 0.92, "Vzz_axis": "at 47° to its shortest bond (to Au)"}}}, "ground_state": {"method": "r²SCAN", "program": "dft", "energy_above_hull_meV_per_atom": 26, "magnetic_order": "none"}, "notes_on_the_results": {"notes": ["The parameters are for atoms at rest. Velocities are for the γ ray of 77.3 keV. The splitting has the sign of eQVzz, for the ground level's tabulated quadrupole moment Q of +547 mb (Stone, IAEA, INDC(NDS)-0833, 2021). A site's number counts its element's sites in the structure's order.", "At Au1 the isomer shift comes out as +0.96 mm/s.", "At Au2 the isomer shift comes out as +2.22 mm/s.", "At Au3 the isomer shift comes out as +1.34 mm/s.", "By Löwdin's projections in the DFT code, Au1's d orbitals hold 9.74 electrons, and dxy + dx²−y² − (dxz + dyz)/2 − dz² is +0.04, with z along the axis of Vzz; Au2's d orbitals hold 9.64 electrons, and dxy + dx²−y² − (dxz + dyz)/2 − dz² is −0.05, with z along the axis of Vzz; Au3's d orbitals hold 9.69 electrons, and dxy + dx²−y² − (dxz + dyz)/2 − dz² is −0.03, with z along the axis of Vzz. These counts move charge from anions to cations, so they compare only between sites with like neighbours, and to about 0.03 electron. A positive imbalance makes Vzz more positive, but uneven p orbitals, which aren't counted, often outweigh it.", "The isomer shift is against a source in Pt, from the density at the nucleus by a straight line that is fitted to the measured shifts of 12 sites. It misses those by nearly a fifth of their range, so the shift isn't given as a value."]}, "run_times": {"this_property": ["r²SCAN single point with electric field gradients (8 atoms, 2,880 k-points): 55 s on 16 vCPUs (Intel Xeon).", "r²SCAN single point with electric field gradients on a coarser k-mesh as a check (8 atoms, 1,500 k-points): 68 s on 16 vCPUs (Intel Xeon).", "r²SCAN single point (8 atoms, 576 k-points): 21 s on 16 vCPUs (AMD EPYC).", "Together these used 38 vCPU-minutes."]}}